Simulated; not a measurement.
{"formula": "LaCuOS", "space_group": "P4/nmm", "property": "surface energy and band edges", "of": {"face": "(1 0 0)", "termination": "LaCuOS, with LaCuOS at 1.99 Å beneath it as cut"}, "method": {"name": "r²SCAN on a slab, with HSE06 for the band edges that are marked so", "program": "dft", "known_error": "In our tests on ten faces, ionisation energies were on average 0.4 eV off in HSE06 and 0.8 in r²SCAN, and up to 1.1 and 1.7 too low (MgO), and seven faces' affinities 0.3 and 0.4 eV off on average, and up to 0.9 and 1.2; the surface energy is untested."}, "notes": ["The band edges are the crystal's own, and leave out the face's states in the gap.", "The cut breaks 11.8 La–S (3.26 Å), 5.9 Cu–S (2.40 Å) and 5.9 La–O (2.36 Å) bonds per nm², besides 5.9 Cu–Cu (2.81 Å) contacts, for the two new faces together.", "The slab is bare and stoichiometric. A learned potential (PET-OMat) chose its cut and starting positions, from which r²SCAN relaxed it, with its middle held. A reconstruction may have been missed.", "The remaining notes are on the crystal's structure and ground state.", "r²SCAN puts Cu's and Ag's filled d levels too high, so such a compound's gap is typically 0.6 to 1.1 eV too narrow, and can close."], "structure": {"origin_choice": 2, "cell": {"a": 3.98, "c": 8.536}, "sites": [["La", "2c", 0.25, 0.25, 0.3515], ["Cu", "2a", 0.75, 0.25, 0], ["O", "2b", 0.75, 0.25, 0.5], ["S", "2c", 0.25, 0.25, 0.8419]], "relaxed_in": "r²SCAN", "starting_structure": "a measured one from the Crystallography Open Database", "slab": {"atoms": 40, "thickness_A": 19.9, "surface_cell": {"a": 3.98, "b": 8.54, "gamma": 90.0}}}, "values": {"surface_energy_J_per_m2": 0.83, "ionisation_energy_eV": 3.78, "electron_affinity_eV": 1.85, "ionisation_energy_hse06_eV": 4.33, "electron_affinity_hse06_eV": 1.44, "gap_at_face_eV": 1.68, "empty_surface_states_below_conduction_bottom_eV": 0.24, "tensile_surface_stress_averaged_over_directions_N_per_m": -0.2, "outer_atoms_move_out_from_slab_middle_A": {"La": -0.12, "Cu": -0.61, "O": 0.16, "S": -0.01}}, "ground_state": {"method": "r²SCAN", "program": "dft", "energy_above_hull_meV_per_atom": 0, "magnetic_order": "none"}, "run_times": {"this_property": ["The learned potential PET-OMat, first guess at the structure, which DFT may not use (8 atoms): 8 s on 4 vCPUs (AMD EPYC).", "The learned potential PET-OMat, screening and relaxations of candidate slabs, 3 runs (at most 128 atoms): from 24 s (1 face) to 3.7 min (13 faces) on 16 vCPUs (AMD EPYC), summing to 5.1 min.", "r²SCAN relaxation in a fixed cell (32 atoms, 10 k-points, cell with vacuum, 6 steps): 4 s on one H100 GPU.", "r²SCAN relaxation in a fixed cell, 2 runs (24 atoms, 10 k-points, cell with vacuum): 31 s (6 steps) and 37 s (7 steps) on 4 vCPUs.", "r²SCAN single point, 6 runs: from 7 s (8 atoms, 126 k-points) to 52 s (32 atoms, 12 k-points, cell with vacuum) on 4 vCPUs (AMD EPYC), summing to 2.6 min.", "r²SCAN relaxation in a fixed cell, 5 runs (10 k-points, cell with vacuum): from 25 s (24 atoms, 6 steps) to 70 s (48 atoms, 6 steps) on 16 vCPUs (Intel Xeon), summing to 3.2 min.", "r²SCAN single point, 4 runs (cell with vacuum): from 20 s (40 atoms, 18 k-points) to 29 s (48 atoms, 12 k-points) on 16 vCPUs (Intel Xeon), summing to 1.7 min.", "r²SCAN single point, 5 runs (cell with vacuum): from 18 s (24 atoms, 8 k-points) to 50 s (24 atoms, 18 k-points) on 4 vCPUs (Intel Xeon), summing to 2.6 min.", "r²SCAN single point with band energies, 4 runs (cell with vacuum): from 47 s to 64 s (both of those: 40 atoms, 18 k-points, bands at 21 k-points) on 16 vCPUs (Intel Xeon), summing to 3.9 min.", "r²SCAN single point with band energies (8 atoms, 64 k-points, bands at 1 k-point): 7 s on 4 vCPUs (Intel Xeon).", "HSE06 single point (8 atoms, 64 k-points): 25 s on 16 vCPUs (Intel Xeon).", "HSE06 single point, 4 runs (8 k-points, cell with vacuum): from 56 s (24 atoms) to 1.8 min (32 atoms) on 16 vCPUs (Intel Xeon), summing to 5.1 min.", "Together these used 5.6 vCPU-hours and 4 s of an H100.", "These runs were for 4 cuts of its faces together."]}}